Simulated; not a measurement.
{"formula": "Hg3BeTe4", "space_group": "P-43m", "property": "refractive index and optical absorption", "method": {"name": "r²SCAN+rVV10 by independent particles, moved to HSE06's gap, without excitons, local fields, phonons or spin–orbit coupling", "program": "dft", "known_error": "In our tests on 54 crystals with direct gaps over 1.2 eV, it missed the refractive index measured below the gap by 3% on average, while Abbe numbers were about a quarter too high, and absorption near the edge was often only half the measured."}, "notes": ["The remaining notes are on the crystal's structure and ground state.", "The ground state's two gaps alone don't show whether spin–orbit coupling has inverted the bands.", "Without spin–orbit coupling, a narrow gap in r²SCAN+rVV10 of a compound of Sb, Te, Hg or Tl can be too wide as well as too narrow.", "With spin–orbit coupling a gap in r²SCAN+rVV10 is usually too narrow, unless the bands are inverted, so it needn't be nearer the real one than the gap without."], "caution": "Some of these results are doubtful; see the notes after them.", "values": {"refractive_index_at_long_wavelengths": 3.23, "electronic_permittivity": 10.4, "refractive_index_at_589_nm": 4.01, "abbe_number": null, "onset_of_direct_absorption_at_1_per_μm_eV": 0.96, "onset_above_band_gap_eV": 0.03, "onset_of_direct_absorption_at_10_per_μm_eV": 2.06, "direct_absorption_at_589_nm_per_μm": 12, "efficiency_of_an_ideal_solar_cell_0.5_μm_thick_by_direct_absorption_percent": 28.9}, "structure": {"cell": {"a": 6.295}, "sites": [["Hg", "3c", 0, 0.5, 0.5], ["Be", "1a", 0, 0, 0], ["Te", "4e", 0.227, 0.227, 0.227]], "relaxed_in": "r²SCAN+rVV10", "starting_structure": "a calculated one, made by putting other elements into a structure from the Materials Project or the Crystallography Open Database and relaxing it with the learned potential PET-OMat"}, "ground_state": {"method": "r²SCAN+rVV10", "program": "dft", "energy_above_hull_meV_per_atom": 28, "magnetic_order": "none"}, "notes_on_the_results": {"notes": ["Every transition is moved up by 0.41 eV, which makes the least direct gap 0.93 eV, as in HSE06. That is also its band gap.", "The transition across r²SCAN+rVV10's least direct gap, at Γ, is allowed: its Kane energy 2|p|²/m is 11.09 eV, as a mean over polarisations. That is summed over the 3 transitions within about 0.03 eV of the lowest.", "Up to 8 eV, the mean ε₂, smoothed, has peaks of 13 at 2.6 eV, 9.9 at 3.5 eV, 12 at 4.3 eV and 9.2 at 5.2 eV.", "Light of 589 nm lies above the direct gap, so the index there is the real part of a complex one, which we haven't tested and which can change fast with the wavelength. The index rises by 0.0548 from 656 to 486 nm, for an Abbe number of 54.9, which doesn't count, since the crystal absorbs at or near those wavelengths.", "Sunlight (AM1.5G) offers 51.9 mA/cm² above the band gap of 0.93 eV, of which a film 500 nm thick on a mirror, with no reflection at its front, absorbs 49.2. With only the radiative loss of a perfect absorber with that gap, a film's efficiency would be 28.9%.", "Spin–orbit coupling, which is left out, narrows the least direct gap by 0.30 eV, and may move the onsets by as much. A solar cell's efficiency could be far from this one.", "The onsets share the error of HSE06's gap. In our tests on 27 semiconductors to which it gave under 1 eV, HSE06 missed the measured gap by 0.2 eV on average."]}, "run_times": {"this_property": ["HSE06 single point with band energies (8 atoms, 54 k-points, bands at 1 k-point): 21 s on 16 vCPUs (AMD EPYC).", "r²SCAN+rVV10 single point with independent-particle optics, 2 runs (8 atoms, 128 k-points): 28 s (1 k-point for the optics, 14 empty bands) and 3.9 min (44 empty bands) on 4 vCPUs (Intel Xeon).", "Together these used 23 vCPU-minutes."]}}